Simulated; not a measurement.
{"formula": "CaCoFeF6", "space_group": "P4_2nm", "property": "refractive index and optical absorption", "method": {"name": "r²SCAN+U by independent particles, moved to HSE06's gap, without excitons, local fields, phonons or spin–orbit coupling", "program": "dft", "known_error": "We have no test on magnets, and in our tests on 54 other crystals with direct gaps over 1.2 eV, it missed the refractive index measured below the gap by 3% on average."}, "notes": ["In a magnet one shift for all transitions is crude, and those within an ion's own shell, which colour many such crystals, are missing.", "The onsets share the error of HSE06's gap. In our tests on 44 magnetic insulators of 3d metals, HSE06 missed the measured gap, mostly an edge of absorption, by 0.7 eV on average, and was usually too wide.", "The remaining notes are on the crystal's structure and ground state.", "In our tests on five chlorides and bromides, the gap in r²SCAN with a U was up to 1.5 eV too narrow. We have tested no fluoride, whose gap may be several eV too narrow.", "r²SCAN+U can choose the wrong magnetic order, or give one to a crystal that really has none."], "caution": "Some of these results are doubtful; see the notes after them.", "values": {"refractive_index_at_long_wavelengths": 1.5, "electronic_permittivity": 2.26, "refractive_index_at_589_nm": 1.52, "refractive_index_at_589_nm_by_polarisation": {"across c": 1.51, "along c": 1.53}, "birefringence_at_long_wavelengths": 0.017, "birefringence_at_589_nm": 0.017, "abbe_number": 66, "onset_of_direct_absorption_at_1_per_μm_eV": 5.87, "onset_above_band_gap_eV": 2.2, "onset_of_direct_absorption_at_10_per_μm_eV": 6.64, "direct_absorption_at_589_nm_per_μm": 0, "efficiency_of_an_ideal_solar_cell_0.5_μm_thick_by_direct_absorption_percent": 0.0}, "structure": {"cell": {"a": 4.874, "c": 9.98}, "sites": [["Ca", "2a", 0, 0, 0], ["Co", "2a", 0, 0, 0.3327], ["Fe", "2a", 0, 0, 0.6671], ["F", "4c", 0.1811, 0.1811, 0.4968], ["F", "4c", 0.2054, 0.2054, 0.1775], ["F", "4c", 0.2071, 0.2071, 0.8261]], "relaxed_in": "r²SCAN+U (U = 2.3 eV on Co and 2.5 eV on Fe)", "starting_structure": "a calculated one from the Alexandria database"}, "ground_state": {"method": "r²SCAN+U", "program": "dft", "energy_above_hull_meV_per_atom": 41, "magnetic_order": "ferrimagnetic"}, "notes_on_the_results": {"notes": ["Every transition is moved up by 0.66 eV, which makes the least direct gap 4.08 eV, as in HSE06. The band gap in HSE06 is 3.67 eV, and without a phonon or the flip of a spin nothing is absorbed between the two.", "The transition across r²SCAN+U's least direct gap, at Γ, is forbidden or nearly so: its Kane energy 2|p|²/m is under 0.01 eV. No transition at that point up to 3.0 eV higher has a mean Kane energy of 1 eV.", "Direct absorption that is under 1 per μm, but can still matter in a thick piece, begins at the least direct gap of 4.08 eV.", "Some polarisation reaches 1 per μm at 5.65 eV, but from 5.71 to 5.86 eV none does, and only at 5.88 eV do they all. By axis, it is first reached at 5.65 eV across c and 5.86 eV along c. In between, the strongest absorption falls back to 0.66 per μm, at 5.77 eV.", "Up to 11 eV, the mean ε₂, smoothed by 0.1 eV, has peaks of 0.54 at 6.8 eV and 0.51 at 7.5 eV.", "A weaker band lies below the main absorption, and the onset at 1 per μm may be either's."]}, "run_times": {"this_property": ["HSE06 single point with band energies (18 atoms, 75 k-points, bands at 7 k-points, spin-polarised): 76 s on 16 vCPUs (AMD EPYC).", "r²SCAN+U single point with independent-particle optics (18 atoms, 192 k-points, 48-point k-mesh for the optics, 169 bands, k·p interpolation between the k-points, spin-polarised): 50 s on 16 vCPUs (AMD EPYC).", "r²SCAN+U single point with independent-particle optics (18 atoms, 192 k-points, 1 k-point for the optics, 59 empty bands, spin-polarised): 52 s on 16 vCPUs (AMD EPYC).", "Together these used 47 vCPU-minutes."]}}